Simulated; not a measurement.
{"formula": "CaPd6In6", "space_group": "Immm", "property": "optical response and colour of a metal", "method": {"name": "r²SCAN", "program": "dft", "known_error": "In our tests on 21 metals, its reflectance near 633 nm missed the measured one by 4 percentage points in the median, but by 19 to 28 in copper, TiN and AuAl₂, and in an earlier test by 38 in VN."}, "notes": ["The spectrum is that of independent particles, without local fields or spin–orbit coupling. The free electrons' damping isn't calculated, but taken as 0.1 eV. The transitions between bands are smeared by 0.1 eV, and their lifetimes, which would smooth peaks and dips, are left out.", "A reflectance is a flat surface's at normal incidence, and the colour is that of its mirror reflection in daylight. They and ε are means over polarisations. The film is free-standing and has that mean ε, and the sunlight is AM1.5G. The sphere is far smaller than the wavelength, and a value for a range is a mean over photon energy.", "The lowest plasmon is taken as the first energy at which ε₁ rises through zero with an ε₂ under 2, or under 5 if that zero is sharp. The strongest peak of energy loss can lie far higher. Over 8 eV ε₁ often grazes zero, so the plasmon can be many eV wide, and another zero could have counted. Its energy hasn't been tested against measurement."], "values": {"unscreened_plasma_energy_of_free_electrons_eV": 4.48, "least_unscreened_plasma_energy_over_polarisations_eV": 3.45, "polarisation_of_plasmon_and_onset": "along b", "lowest_plasmon_eV": 11.62, "interband_onset_eV": null, "reflectance_percent": {"450 nm": 52, "550 nm": 64, "633 nm": 65, "650 nm": 64}, "permittivity_at_633_nm": {"ε1": -8.4, "ε2": 17}, "interband_ε2": {"0.5 eV": 99, "0.75 eV": 43, "1 eV": 30, "1.25 eV": 24, "1.5 eV": 20, "2 eV": 17, "3 eV": 10, "5 eV": 5.6}, "plasmonic_quality_−ε1/ε2_at_633_nm": 0.48, "colour_CIELAB": {"L*": 83, "a*": -1, "b*": 10, "C*": 10}, "sunlight_absorbed_by_an_opaque_piece_percent": 34, "daylight_through_a_10_nm_film_percent": 29, "width_of_hyperbolic_range_eV": 0.0, "absorption_of_a_small_sphere_in_water_um2_per_um3": {"400 to 700 nm": 21, "700 to 1350 nm": 4.7}, "mean_interband_ε2_from_800_to_2500_nm": 37}, "structure": {"cell": {"a": 5.63, "b": 9.072, "c": 9.733}, "sites": [["Ca", "2a", 0, 0, 0], ["Pd", "4h", 0, 0.2596, 0.5], ["Pd", "8k", 0.25, 0.25, 0.25], ["In", "4g", 0, 0.3375, 0], ["In", "4i", 0, 0, 0.3407], ["In", "4j", 0.5, 0, 0.1767]], "relaxed_in": "r²SCAN", "starting_structure": "a calculated one from the Alexandria database"}, "ground_state": {"method": "r²SCAN", "program": "dft", "energy_above_hull_meV_per_atom": 40, "magnetic_order": "none"}, "notes_on_the_results": {"notes": ["The free electrons' plasma energy is 4.48 eV (3.7 along a, 5.9 along b and 3.4 along c). The plasmon is given for light polarised along b, where the crystal conducts best. With the transitions between bands, the lowest plasmon lies at 11.62 eV, where that polarisation's ε₁ rises through zero and ε₂, with the free electrons' part, is 1.2.", "For light polarised along b, the ε₂ of the transitions between bands is already over 1 at 0.3 eV, the lowest energy that is looked at, so no onset is given. A clear window, in which it stays under 1 just above the plasmon, is looked for only where the plasmon lies under 5 eV.", "At 633 nm, by axis, ε is −4.0 + 20i along a, −18 + 12i along b and −3.6 + 21i along c. Depending on the polarisation, it reflects 57% along a, 78% along b and 58% along c, a contrast of 21 points.", "The absorption of a small sphere of it in water has no strong, clear peak between 0.5 and 5 eV, but rises to 85 μm² per μm³ by 5 eV. The sphere's plasmon needs ε₁ near −3.5 and a small ε₂."]}, "run_times": {"this_property": ["r²SCAN single point with independent-particle optics (13 atoms, 256 k-points, 128-point k-mesh for the optics, 207 bands, k·p interpolation between the k-points): 3.4 min on 4 vCPUs (AMD EPYC)."]}}